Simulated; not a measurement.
{"formula": "InGaP2", "space_group": "I-42d", "property": "orbital make-up of the electronic states", "method": {"name": "r²SCAN, with Löwdin's projections of the states", "program": "our DFT code", "known_error": "In our tests on 61 crystals, our DFT code and VASP agreed within 0.05 eV on a centre and 1 point on a share nine times in ten, but another choice of orbitals often changes a share by 10 to 60% of itself, and typically moves a centre by 0.1 eV, or by 0.3 for an early metal's d and 0.7 for a metal's p."}, "notes": ["Our DFT code projects the states on free atoms' orbitals, made orthogonal by Löwdin's method, and our own script averages over energy, so counts and shares are approximate.", "A shell's centre is the mean energy of the middle 80% of its filled states, over all its element's atoms, and its marks are the means around their 10% and 90% points. Its count includes its share of the bonds, so a formally empty shell has one too.", "Energies are from the valence-band top, and states are counted down to −17 eV. A shell may have gaps between its marks, so its centre is a mean and needn't be a level. Weight in a distant band can pull a mark far out, and the centre too.", "The shares of the highest filled and the lowest empty state are means over any states that are degenerate with them. Those within 0.3 eV can differ, since a flatter band nearby can outweigh that state.", "These states are calculated without spin–orbit coupling, which would split In 5p.", "The remaining notes are on the crystal's structure and ground state.", "The gap in r²SCAN is typically 20 to 30% too narrow, by our tests."], "caution": "Some of these results are doubtful; see the notes after them.", "values": {"filled_shells": {"In 5s": {"electrons_per_atom": 1.0, "centre_eV": -5.95, "lower_mark_eV": -10.9, "upper_mark_eV": -3.0}, "In 5p": {"electrons_per_atom": 1.7, "centre_eV": null, "lower_mark_eV": null, "upper_mark_eV": -1.1}, "Ga 4s": {"electrons_per_atom": 1.0, "centre_eV": -7.2, "lower_mark_eV": -11.5, "upper_mark_eV": -3.7}, "Ga 4p": {"electrons_per_atom": 1.9, "centre_eV": null, "lower_mark_eV": null, "upper_mark_eV": -1.4}, "P 3p": {"electrons_per_atom": 3.8, "centre_eV": -2.77, "lower_mark_eV": -6.0, "upper_mark_eV": -0.9}}, "shares_within_0.3_eV_of_the_valence_band_top_percent": {"P 3p": 85, "In 5p": 7, "Ga 4p": 5, "the rest": 3}, "shares_within_0.3_eV_of_the_conduction_band_bottom_percent": {"In 5s": 26, "Ga 4s": 21, "P 3p": 8, "In 5p": 4, "Ga 4p": 3, "the rest": 38}, "shares_of_the_highest_filled_state_percent": {"P 3p": 89, "In 5p": 4, "Ga 4p": 4, "the rest": 3}, "shares_of_the_lowest_empty_state_percent": {"In 5s": 32, "Ga 4s": 25, "the rest": 43}}, "structure": {"cell": {"a": 5.69, "c": 11.279}, "sites": [["In", "4a", 0, 0, 0], ["Ga", "4b", 0, 0, 0.5], ["P", "8d", 0.2771, 0.25, 0.125]], "relaxed_in": "r²SCAN", "starting_structure": "a calculated one from the Alexandria database"}, "ground_state": {"method": "r²SCAN", "program": "our DFT code", "energy_above_hull_meV_per_atom": 12, "magnetic_order": "none"}, "notes_on_the_results": {"notes": ["Part of In 5p lies far down, among the s bands, which pull its lower mark down to −10.8 eV, and can pull its centre too, which comes out at −4.23 eV, so neither is given as a value.", "Part of Ga 4p lies far down, among the s bands, which pull its lower mark down to −10.6 eV, and can pull its centre too, which comes out at −4.68 eV, so neither is given as a value.", "At the conduction-band bottom the band is so light that few k-points lie near it, so the shares within 0.3 eV of it may be off by 10 points.", "The rest of the states lies in shells that aren't named, such as most elements' outer s, or in no orbital, as between the atoms. At the lowest empty state it is so large that the named shells are a poor description.", "The remaining notes are on the crystal's structure and ground state.", "Learned potentials relaxed some other structures of this formula and put them higher, and DFT didn't calculate them, so one may still be lower."]}, "run_times": {"this_property": ["Our DFT code, r²SCAN single point with density of states (8 atoms, 5×5×5 k-mesh, 11×11×11 k-mesh for the density of states): 9 s on 16 vCPUs (AMD EPYC)."]}}